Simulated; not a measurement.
{"formula": "MgSe", "space_group": "F-43m", "property": "Seebeck coefficient against doping and temperature", "of": {"carriers": "electrons"}, "method": {"name": "Boltzmann equation at a constant relaxation time, on HSE06's bands with spin–orbit coupling, as our own script fitted them to its levels and r²SCAN's", "program": "The DFT code and BoltzTraP2 26.3.1"}, "notes": ["BoltzTraP2 interpolated the bands from 69 k-points that symmetry leaves distinct, and misses further points near the edges by about 1 meV.", "Each mass is that of one parabolic band with as many electrons and the same conductivity or Seebeck coefficient.", "While one sign of carrier conducts, the coefficient depends on how the relaxation time changes with energy, and not on its length. The second set of values has scattering in proportion to the density of states, which in doped crystals missed measurements by more, nearly always falling short, and sometimes had the wrong sign.", "Doping only moves the Fermi level in the static crystal's bands, which is crude at 10²¹ per cm³. Phonon drag and polarons are left out, and whether the crystal can be so doped or so heated isn't calculated.", "The remaining notes are on the crystal's structure and ground state.", "The gap in r²SCAN+rVV10 is typically 20 to 30% too narrow, by our tests."], "caution": "Some of these results are doubtful; see the notes after them.", "values": {"net_doping_per_cm3": [1e+18, 1e+19, 1e+20, 1e+21], "seebeck_coefficient_microvolt_per_K": {"300 K": [-293, -120, -31, null], "600 K": [-382, -194, -62, null], "900 K": [-437, -245, -95, null]}, "seebeck_coefficient_with_scattering_by_density_of_states_microvolt_per_K": {"300 K": [-244, -85, -15, null], "600 K": [-332, -149, -30, null], "900 K": [-383, -193, -45, null]}, "conductivity_over_relaxation_time_1e18_per_ohm_m_s": {"300 K": [0.13, 1.3, 11, null], "600 K": [0.13, 1.2, 11, null], "900 K": [0.12, 1.2, 11, null]}, "fermi_level_above_the_conduction_band_bottom_eV": {"300 K": [-0.02, 0.07, 0.34, null], "600 K": [-0.1, 0.04, 0.33, null], "900 K": [-0.2, 0.0, 0.32, null]}, "conductivity_mass_in_electron_masses": {"300 K": [0.21, 0.22, 0.25, null], "600 K": [0.22, 0.23, 0.26, null], "900 K": [0.23, 0.23, 0.26, null]}, "seebeck_mass_in_electron_masses": {"300 K": [0.21, 0.21, 0.22, null], "600 K": [0.21, 0.21, 0.23, null], "900 K": [0.22, 0.22, 0.24, null]}, "highest_power_factor_over_relaxation_time_1e10_W_per_m_K2_s": {"300 K": 1.9, "600 K": 5.1, "900 K": 12}, "doping_at_that_power_factor_per_cm3": {"300 K": 9e+18, "600 K": 2e+19, "900 K": 2e+20}, "seebeck_coefficient_at_that_power_factor_microvolt_per_K": {"300 K": -130, "600 K": -135, "900 K": -78}, "with_a_coefficient_of_at_least_100_microvolt_per_K": {"highest_power_factor_over_relaxation_time_1e10_W_per_m_K2_s": {"900 K": 9.6}, "doping_at_that_power_factor_per_cm3": {"900 K": 6e+19}, "seebeck_coefficient_at_that_power_factor_microvolt_per_K": {"900 K": -119}}, "gap_of_these_bands_eV": 3.53}, "structure": {"cell": {"a": 5.928}, "sites": [["Mg", "4a", 0, 0, 0], ["Se", "4c", 0.25, 0.25, 0.25]], "relaxed_in": "r²SCAN+rVV10", "starting_structure": "a calculated one from the Open Quantum Materials Database"}, "ground_state": {"method": "r²SCAN+rVV10", "program": "dft", "energy_above_hull_meV_per_atom": 24, "magnetic_order": "none"}, "notes_on_the_results": {"notes": ["The bands are r²SCAN's, corrected by a fit to HSE06's own levels at 58 k-points. Near the edges the fit misses a point that is left out of it by about 1 meV, on average.", "The bands have a gap of 3.53 eV, against a gap of 3.26 eV in r²SCAN with spin–orbit coupling.", "Within 0.3 eV of their bottom, the conduction bands have minima at Γ (one valley).", "A null Seebeck coefficient at one doping is where the Fermi level would lie over 0.5 eV beyond the gap, which wasn't calculated.", "The highest power factor is sought among the dopings of 10¹⁷ to 10²¹ per cm³ that give the coefficient the carriers' own sign, and leave the Fermi level within 0.5 eV of the gap. At 900 K it is still rising at one of those limits. At 900 K its coefficient is under 100 μV/K in size, so the carriers' own conduction of heat would leave a poor thermoelectric.", "The remaining notes are on the crystal's structure and ground state.", "The crystal lies 24 meV per atom above another structure of this formula, a measured one (COD 9008673) in space group Fm-3m."], "on_the_method": {"known_error": "In our only tests with gaps over 1 eV in r²SCAN, on three oxides and TiCoSb, whose gaps reach 2.2 eV, it fell short of all 14 measured coefficients, typically by a third."}}, "run_times": {"this_property": ["r²SCAN single point, 2 runs (2 atoms): 3 s (9×9×9 k-mesh) and 4 s (6×6×6 k-mesh) on 4 vCPUs (AMD EPYC).", "r²SCAN single point with band energies, 2 runs (2 atoms, 6×6×6 k-mesh): 3 s (bands at 45 k-points) and 5 s (bands at 2 k-points) on 4 vCPUs (AMD EPYC).", "r²SCAN+SOC single point with band energies, 4 runs (2 atoms, 6×6×6 k-mesh): from 4 s (bands at 35 k-points) to 8 s (bands at 57 k-points) on 4 vCPUs (AMD EPYC), summing to 21 s.", "Gaussian-process model of a hybrid's correction to the bands, 3 runs: 1 to 2 s each on 4 vCPUs (AMD EPYC), summing to 4 s.", "HSE06+SOC single point with band energies, 2 runs (2 atoms, 5×5×5 k-mesh, light settings): 19 s (bands at 20 k-points) and 22 s (bands at 28 k-points) on 16 vCPUs (AMD EPYC).", "BoltzTraP2, band interpolation and Boltzmann transport (2 atoms, 8 bands, 69 irreducible k-points): 10 s on 4 vCPUs (AMD EPYC).", "BoltzTraP2, band interpolation and search for valleys (2 atoms, 8 bands, 69 irreducible k-points): 4 s on 4 vCPUs (AMD EPYC).", "Together these used 15 vCPU-minutes."]}}